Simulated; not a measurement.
{"formula": "CaY5Bi6", "space_group": "C2/m", "property": "Bader charges", "method": {"name": "r²SCAN+rVV10, with Bader's analysis of the density", "program": "our DFT code", "known_error": "In our tests on over 100 crystals, our DFT code's and VASP's mean charges of an element differed by 0.01 e in the median, and by about 0.3 e at most, in perchlorates, where our DFT code's match a calculation with all the electrons."}, "notes": ["A Bader charge is not an oxidation state: in a salt it's usually smaller, and in an alloy it also counts how the atoms share the space.", "Our own script averages the atoms' charges, and gives any maximum of the density on a bond between two like atoms of a non-metal or metalloid to those atoms.", "Electrons between the atoms, as in an electride, count as an atom's unless the density has a maximum there.", "The values leave out spin–orbit coupling."], "structure": {"cell": {"a": 7.738, "b": 13.394, "c": 7.734, "beta": 109.41}, "sites": [["Ca", "2a", 0, 0, 0], ["Y", "2d", 0, 0.5, 0.5], ["Y", "4g", 0, 0.3327, 0], ["Y", "4h", 0, 0.1651, 0.5], ["Bi", "4i", 0.2536, 0, 0.7488], ["Bi", "8j", 0.2471, 0.3314, 0.7478]], "relaxed_in": "r²SCAN+rVV10", "starting_structure": "a calculated one from the Alexandria database"}, "values": {"mean_charges_e": {"Ca": 1.38, "Y": 1.7, "Bi": -1.65}, "mean_basin_volumes_Å3": {"Ca": 14.9, "Y": 17.6, "Bi": 45.9}}, "ground_state": {"method": "r²SCAN+rVV10", "program": "our DFT code", "energy_above_hull_meV_per_atom": 14, "magnetic_order": "none"}, "run_times": {"this_property": ["Our DFT code, r²SCAN+rVV10 single point with Bader charges (12 atoms, 294 k-points): 29 s on 16 vCPUs (AMD EPYC)."]}}